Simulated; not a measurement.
{"material": "amorphous Si₉₅Sr₅ oxide", "family": "silicate glasses and oxynitrides", "design": {"base": "Si", "second": "Sr", "second_percent": 5, "third": null, "third_percent": 0, "fourth": null, "fourth_percent": 0, "nitrogen": 0}, "nominal_atomic_percent": {"O": 66.1, "Si": 32.2, "Sr": 1.69}, "method": "One cell of this glass, which learned potentials quenched from the melt and DFT then relaxed. One cell's values scatter about the glass's. Springs kept the hot anions from pairing. So fast a quench leaves more disorder than a real glass has, and the composition may really crystallise or unmix. VASP then calculated the cells in r²SCAN+rVV10 at one k-point, without spin. A cell counts as relaxed if no force is over 0.15 eV/Å. A learned potential proposes how the ions follow a strain or a field, and directions in which it slides are pinned. That can leave one cell's modulus a fifth too high. The moduli are Voigt's averages, an upper bound. Neighbours are counted within 1.32 times the cation's usual distance to its three nearest anions, and their means are over the cations. The mean bond length averages each kind of bond's median. The formation energy is from the elements' crystals and molecules, whose runs had their own cutoff and k-meshes, with no correction. The electrons' responses are plain r²SCAN's. The spectrum is of independent electrons on a finer mesh, with the empty bands raised by HSE06's shift. Tauc's line is fitted where α is 30,000 to 200,000 per cm, and no gap is given where it ends well below the cells' lowest transitions. The index is at 633 nm, from ε∞ in a finite field, with that spectrum's dispersion.", "check_against_measurements": {"summary": "Against measurements on dense films and bulk glasses of oxides and oxynitrides, this method's mean error, and its root-mean-square error in a change, were: density 1% low and 5% (45 cases); Young's modulus 18% low and 21% (29 cases); index 1% high and 3% (34 cases); dielectric constant κ 3% low and 37% (76 cases); Tauc gap 13% low and 23% (31 cases, and 1 with no value). Over amorphous materials of all sorts, they were 1% high and 2% for 50 bond lengths, and 1% high and 13% for 53 coordination numbers. No formation energy or thermal conductivity was compared.", "properties": {"density": {"bar": "met", "least_change_taken_as_resolved": "12%"}, "Young's modulus": {"bar": "missed, with an error in a change of 21% (23% among films), against a bar of 11% and 64% for predicting no change", "least_change_taken_as_resolved": "26%"}, "refractive index": {"bar": "missed, with an error in a change of 4.1% among films, against a bar of 3.5% and 19% for predicting no change", "least_change_taken_as_resolved": "7%"}, "dielectric constant κ": {"bar": "missed, with an error in a change of 37% (45% among films), against a bar of 15% and 90% for predicting no change", "least_change_taken_as_resolved": "57%"}, "Tauc gap": {"bar": "missed, with an error in a change of 23%, against a bar of 9% and 39% for predicting no change", "least_change_taken_as_resolved": "26%"}, "mean bond length": {"bar": "missed, with an error in a change of 2.7% among films, against a bar of 2% and 22% for predicting no change", "least_change_taken_as_resolved": "4%"}, "mean coordination number": {"bar": "missed, with an error in a change of 13% (15% among films), against a bar of 10% and 69% for predicting no change", "least_change_taken_as_resolved": "17%"}}}, "atoms_in_the_cell": {"O": 66, "Si": 32, "Sr": 2}, "density_g_per_cm3": 2.205, "youngs_modulus_gpa": 53.741, "mean_coordination": 4.059, "mean_bond_length_angstrom": 1.685, "formation_energy_ev_per_atom": -2.971, "static_dielectric_constant": 3.845, "refractive_index": 1.448, "tauc_gap_ev": 7.528, "bulk_modulus_gpa": 37.37, "shear_modulus_gpa": 21.32, "electronic_dielectric_constant": 2.076, "hse06_gap_between_levels_at_gamma_ev": 6.315, "failures": [], "structure_from_the_learned_potential": {"cubic_cell_side_angstrom": 11.721, "positions_angstrom": {"O": [[2.223, 6.636, 9.548], [10.109, 2.361, 5.928], [6.596, 6.4, 10.912], [8.618, 2.807, 10.245], [9.49, 3.301, 1.031], [4.356, 3.123, 1.866], [11.492, 10.583, 0.915], [1.889, 2.648, 1.143], [1.845, 5.942, 4.194], [1.658, 10.803, 7.678], [7.764, 1.36, 0.588], [7.892, 10.336, 2.404], [1.256, 4.754, 11.149], [2.892, 1.978, 3.622], [9.279, 8.641, 10.796], [5.046, 5.486, 0.978], [4.316, 5.264, 3.534], [11.009, 8.104, 5.352], [11.646, 5.285, 9.009], [10.089, 6.788, 7.518], [3.676, 8.29, 7.866], [2.701, 11.706, 5.416], [10.086, 0.578, 7.889], [9.923, 10.286, 4.308], [2.586, 5.087, 1.626], [5.509, 6.206, 8.528], [0.274, 9.097, 3.101], [1.59, 11.342, 2.902], [8.478, 0.274, 5.815], [0.796, 6.399, 6.574], [9.223, 4.387, 8.204], [7.047, 3.955, 0.246], [11.682, 4.365, 5.191], [9.414, 6.167, 10.067], [8.078, 2.163, 7.642], [2.358, 9.071, 5.781], [9.562, 5.227, 2.905], [9.565, 9.92, 6.957], [6.172, 8.529, 3.161], [3.455, 2.219, 6.205], [4.84, 9.09, 5.408], [3.948, 3.885, 8.456], [5.183, 4.353, 6.521], [7.672, 9.53, 4.993], [2.352, 9.762, 1.324], [3.634, 0.58, 1.525], [0.353, 10.546, 5.416], [7.446, 6.137, 1.664], [0.356, 8.504, 7.813], [3.65, 7.83, 3.376], [11.233, 10.405, 9.203], [8.716, 7.828, 3.16], [2.385, 4.445, 6.289], [2.035, 9.225, 9.71], [4.459, 7.914, 10.231], [8.609, 10.548, 9.285], [0.87, 1.928, 5.207], [3.762, 6.77, 5.724], [6.656, 3.922, 8.859], [0.025, 4.446, 1.702], [7.125, 10.076, 11.337], [6.973, 8.346, 9.289], [11.673, 7.16, 10.831], [9.845, 6.901, 0.932], [4.323, 10.373, 3.048], [10.639, 2.806, 3.411]], "Si": [[3.019, 10.932, 2.245], [9.892, 10.757, 8.332], [8.15, 3.312, 8.779], [11.294, 9.457, 4.508], [3.696, 8.294, 6.268], [8.905, 6.543, 2.201], [2.446, 1.551, 5.116], [9.187, 1.37, 6.789], [3.688, 3.689, 6.824], [7.9, 9.357, 10.173], [5.408, 4.636, 8.144], [8.876, 10.442, 5.552], [4.763, 8.95, 3.779], [10.091, 5.644, 8.678], [3.126, 2.074, 2.035], [5.873, 7.234, 9.739], [3.08, 8.008, 9.366], [1.8, 10.558, 6.082], [1.409, 4.221, 0.942], [7.696, 9.104, 3.389], [10.326, 3.931, 2.266], [4.112, 4.734, 2.015], [0.902, 9.753, 8.666], [1.235, 5.275, 5.546], [6.576, 5.47, 0.498], [8.205, 2.813, 0.122], [11.367, 7.487, 6.797], [11.265, 2.829, 4.918], [0.824, 10.139, 1.956], [3.389, 6.434, 4.172], [0.868, 5.969, 10.145], [10.057, 7.248, 11.101]], "Sr": [[6.13, 11.442, 1.203], [9.318, 11.105, 0.586]]}}, "structure_relaxed_by_dft": {"cubic_cell_side_angstrom": 11.706, "positions_angstrom": {"O": [[2.229, 6.627, 9.515], [10.069, 2.357, 5.895], [6.597, 6.389, 10.888], [8.606, 2.802, 10.229], [9.485, 3.312, 1.023], [4.356, 3.111, 1.861], [11.479, 10.505, 0.883], [1.882, 2.642, 1.128], [1.828, 5.931, 4.183], [1.657, 10.793, 7.666], [7.768, 1.358, 0.596], [7.842, 10.343, 2.45], [1.277, 4.742, 11.118], [2.878, 1.979, 3.611], [9.29, 8.638, 10.767], [5.054, 5.484, 0.989], [4.304, 5.24, 3.543], [10.981, 8.1, 5.357], [11.633, 5.272, 8.99], [10.068, 6.79, 7.526], [3.675, 8.286, 7.856], [2.696, 11.685, 5.395], [10.092, 0.583, 7.849], [9.899, 10.281, 4.307], [2.591, 5.078, 1.622], [5.512, 6.217, 8.503], [0.265, 9.066, 3.101], [1.564, 11.32, 2.872], [8.441, 0.26, 5.814], [0.792, 6.397, 6.57], [9.206, 4.381, 8.192], [7.045, 3.952, 0.245], [11.651, 4.357, 5.196], [9.411, 6.148, 10.076], [8.057, 2.155, 7.633], [2.344, 9.053, 5.771], [9.568, 5.231, 2.906], [9.561, 9.904, 6.961], [6.156, 8.492, 3.165], [3.45, 2.217, 6.194], [4.829, 9.077, 5.398], [3.936, 3.903, 8.44], [5.181, 4.353, 6.503], [7.661, 9.483, 5.017], [2.355, 9.713, 1.325], [3.615, 0.571, 1.518], [0.344, 10.537, 5.405], [7.46, 6.142, 1.65], [0.36, 8.496, 7.817], [3.632, 7.81, 3.364], [11.225, 10.406, 9.199], [8.714, 7.832, 3.164], [2.379, 4.44, 6.268], [2.043, 9.221, 9.708], [4.46, 7.903, 10.223], [8.594, 10.56, 9.273], [0.861, 1.921, 5.206], [3.749, 6.756, 5.718], [6.64, 3.922, 8.844], [0.032, 4.455, 1.683], [7.149, 10.067, 11.361], [6.971, 8.36, 9.286], [11.676, 7.152, 10.81], [9.857, 6.92, 0.942], [4.304, 10.356, 3.05], [10.647, 2.798, 3.387]], "Si": [[3.004, 10.906, 2.232], [9.887, 10.759, 8.329], [8.132, 3.308, 8.767], [11.269, 9.444, 4.502], [3.686, 8.281, 6.26], [8.912, 6.548, 2.204], [2.438, 1.548, 5.106], [9.162, 1.366, 6.769], [3.682, 3.692, 6.808], [7.908, 9.365, 10.171], [5.401, 4.647, 8.126], [8.856, 10.415, 5.561], [4.746, 8.929, 3.77], [10.073, 5.636, 8.676], [3.118, 2.068, 2.022], [5.878, 7.235, 9.726], [3.083, 8.001, 9.354], [1.792, 10.545, 6.071], [1.415, 4.219, 0.929], [7.67, 9.083, 3.406], [10.324, 3.936, 2.257], [4.116, 4.723, 2.016], [0.905, 9.749, 8.667], [1.219, 5.271, 5.54], [6.58, 5.469, 0.497], [8.202, 2.811, 0.122], [11.347, 7.483, 6.8], [11.244, 2.822, 4.906], [0.82, 10.087, 1.941], [3.374, 6.417, 4.167], [0.879, 5.958, 10.119], [10.062, 7.247, 11.092]], "Sr": [[6.114, 11.461, 1.203], [9.304, 11.074, 0.671]]}}, "run_times": ["melt and quench on the learned potential PET-MAD-S 1.6 (with VASP's single points, to correct its pressure), 6 runs (100 to 101 atoms): 6,493 to 7,587 s each on 4 vCPUs (AMD EPYC).", "r²SCAN+rVV10 relaxation in VASP, 6 runs (100 to 101 atoms): 298 to 774 s each on 16 vCPUs (AMD EPYC, Intel Xeon).", "r²SCAN response to a field in VASP, 4 runs (100 to 101 atoms): 816 to 1,301 s each on 16 vCPUs (AMD EPYC, Intel Xeon).", "r²SCAN response to a field in VASP (again, by damped steps, as the Born charges had missed their sum rule), 4 runs (100 to 101 atoms): 1,382 to 2,436 s each on 16 vCPUs (AMD EPYC, Intel Xeon).", "r²SCAN+rVV10 force constants in VASP, 4 runs (100 to 101 atoms): 527 to 655 s each on 16 vCPUs (AMD EPYC, Intel Xeon).", "r²SCAN+rVV10 elastic constants in VASP, 6 runs (100 to 101 atoms): 516 to 1,176 s each on 16 vCPUs (AMD EPYC, Intel Xeon).", "HSE06 levels in VASP, 4 runs (100 to 101 atoms): 149 to 200 s each on 16 vCPUs (AMD EPYC).", "r²SCAN optical spectrum in VASP, 4 runs (100 to 101 atoms): 349 to 766 s each on 16 vCPUs (AMD EPYC, Intel Xeon)."]}